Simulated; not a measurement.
{"formula": "IrSbSe", "space_group": "P2_13", "property": "Raman spectrum", "method": {"name": "harmonic modes at Γ, from force constants, Born charges and Raman tensors by perturbation theory in r²SCAN, with Placzek's formula for a powder's areas at 532 nm and 300 K, off resonance", "program": "The DFT code, with our own scripts for the modes, their symmetries and their areas", "known_error": "In our tests on 40 insulators, half of 110 measured Raman lines were met within 1.4%, and nine in ten within 7%; the line of largest area was the one that is measured strongest in 8 of 10 crystals (whose spectra we took from memory), and no efficiency was set against a measured one."}, "notes": ["Strongest means of largest area. Widths aren't calculated, and a narrow line may stand taller.", "Only a few kinds of bond are examined in naming a mode's motion, so it may also stretch others.", "Polar modes are given at their transverse frequencies, with only the Raman area that is scattered within about 15 cm⁻¹ of those. Their longitudinal and oblique waves scatter at other frequencies, and are left out of the lines, the total and the shares.", "The values leave out spin–orbit coupling.", "The remaining notes are on the crystal's structure and ground state.", "The gap in r²SCAN is typically 20 to 30% too narrow, by our tests."], "caution": "Some of these results are doubtful; see the notes after them.", "values": {"lines_allowed_by_symmetry": 14, "strongest_line_cm-1": 217, "strongest_line_percent_of_area": 39, "strongest_line_efficiency_1e-9_per_cm_per_sr": 2900, "total_efficiency_1e-9_per_cm_per_sr": 7300, "lines": [{"frequency_cm-1": 104, "symmetry": "A", "area_percent_of_strongest": 67, "kinetic_energy_and_motion": "Sb 42%, Ir 42%, Se 16%"}, {"frequency_cm-1": 104, "symmetry": "T", "area_percent_of_strongest": "<1", "kinetic_energy_and_motion": "Ir 54%, Sb 30%, Se 16%"}, {"frequency_cm-1": 114, "symmetry": "E", "area_percent_of_strongest": 3, "kinetic_energy_and_motion": "Ir 66%, Sb 27%"}, {"frequency_cm-1": 151, "symmetry": "T", "area_percent_of_strongest": 6, "kinetic_energy_and_motion": "Ir 92%"}, {"frequency_cm-1": 159, "symmetry": "T", "area_percent_of_strongest": 15, "kinetic_energy_and_motion": "Sb 62%, Ir 29%"}, {"frequency_cm-1": 159, "symmetry": "A", "area_percent_of_strongest": 11, "kinetic_energy_and_motion": "Ir 56%, Sb 40%"}, {"frequency_cm-1": 182, "symmetry": "E", "area_percent_of_strongest": 12, "kinetic_energy_and_motion": "Se 61%, Sb 36%"}, {"frequency_cm-1": 191, "symmetry": "T", "area_percent_of_strongest": 1, "kinetic_energy_and_motion": "Se 56%, Sb 36%; stretches Ir–Sb and Ir–Se"}, {"frequency_cm-1": 208, "symmetry": "T", "area_percent_of_strongest": "<1", "kinetic_energy_and_motion": "Se 57%, Sb 24%, Ir 19%; stretches Ir–Se"}, {"frequency_cm-1": 213, "symmetry": "E", "area_percent_of_strongest": 27, "kinetic_energy_and_motion": "Sb 37%, Se 32%, Ir 31%; stretches Ir–Sb and Ir–Se"}, {"frequency_cm-1": 216, "symmetry": "T", "area_percent_of_strongest": 1, "kinetic_energy_and_motion": "Sb 52%, Se 42%; stretches Ir–Sb"}, {"frequency_cm-1": 217, "symmetry": "A", "area_percent_of_strongest": 100, "kinetic_energy_and_motion": "Se 81%, Sb 18%"}, {"frequency_cm-1": 221, "symmetry": "T", "area_percent_of_strongest": 4, "kinetic_energy_and_motion": "Ir 35%, Se 35%, Sb 30%; stretches Ir–Sb and Ir–Se"}, {"frequency_cm-1": 238, "symmetry": "T", "area_percent_of_strongest": 7, "kinetic_energy_and_motion": "Se 63%, Sb 30%"}], "optical_modes_by_where_symmetry_allows_them": {"Raman": "3A + 3E", "Raman and infrared": "8T"}, "mean_electronic_permittivity": 15.9}, "structure": {"cell": {"a": 6.229}, "sites": [["Ir", "4a", 0.254, 0.254, 0.254], ["Sb", "4a", 0.626, 0.626, 0.626], ["Se", "4a", 0.8703, 0.8703, 0.8703]], "relaxed_in": "r²SCAN", "starting_structure": "a calculated one from the Materials Project"}, "ground_state": {"method": "r²SCAN", "program": "dft", "energy_above_hull_meV_per_atom": 0, "magnetic_order": "none"}, "notes_on_the_results": {"notes": ["The line at 104 cm⁻¹ is 67% as strong as the strongest, so the calculation's error could make them change places.", "In the vibration at 217 cm⁻¹, with the largest move of an atom taken as 0.1 Å, the first-order changes of length include +0.02 Å for Ir–Se (2.57 Å long) and −0.14 Å for Sb–Se (2.64 Å long).", "With a least direct gap of only 1.67 eV in r²SCAN, the Raman strengths are rough, and in our test a gap of 1.2 eV gave ZnO the wrong strongest line. They grow fast as a gap narrows, so any error in the gap shows in them, and a laser of 2.33 eV that is near the real gap, or above it, gives other strengths, by resonance.", "A separate calculation of its harmonic spectrum, by frozen waves, found no imaginary mode at its own wavevectors."]}, "run_times": {"this_property": ["r²SCAN DFPT Γ-point phonons, permittivity and Born charges with their ground state (12 atoms, 54 k-points, further k-points of its own for the field's response): 41 s on 16 vCPUs (AMD EPYC).", "r²SCAN DFPT Raman tensors and χ⁽²⁾ with their ground state (12 atoms, 4×4×4 k-mesh, 7×7×7 k-mesh for the density and further k-points of its own for the field's response): 2.4 min on 16 vCPUs (AMD EPYC).", "Together these used 49 vCPU-minutes."]}}